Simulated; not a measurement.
{"material": "amorphous HfSiO₄", "defect": "Sc in place of Hf", "method": "These results are calculated by density functional theory, in the hybrid HSE06 unless a key names another functional. The film is modelled by 6 periodic cells, with no surface, which were chosen from 8 for a low energy, a wide gap and few dangling bonds. First the learned potential PET-MAD-S 1.6 quenched them from the melt at about 70 K/ps, with springs to keep hot anions from pairing. r²SCAN then aged each by keeping whichever of over 100 local disturbances lowered it, and r²SCAN+rVV10 relaxed it to zero stress. Plain r²SCAN then relaxed its atoms once more. Each site is a random Hf atom of a cell. The film only relaxes about the defect, and isn't melted or annealed with it, so an impurity that was there during growth may be bonded otherwise. Our plane-wave PAW DFT code relaxed each charge at fixed volume and spin, first in r²SCAN (500 eV) from distorted starts and from the neighbouring charges' structures, and then in HSE06 (450 eV) from the best of those, at Γ. Spin–orbit coupling and zero-point motion are left out. Charged cells have Kumagai and Oba's correction, and vertical levels that of Gake et al., both in our own code, with the film's dielectric constants from perturbation theory in r²SCAN, at Γ in one to three of its cells.", "known_error": "In our tests, mostly on vacancies, H and main-group guests in oxides and nitrides, a site's thermodynamic level in HSE06 moved by 0.05 eV in VASP at the same structures (root mean square), by 0.2 in a cell four times as large, and by 0.2 with 60% more starts, which moved a mean of six sites by 0.1. Most hardly moved, and a few by 1 eV or more. Those starts moved HSE06's vertical levels by 0.4 eV, and formation energies in both HSE06 and r²SCAN by 0.2, apart from two sites in Si₃N₄. Where we compared them, HSE06's gaps of such cells lay from about 1.5 eV under measured ones (SiO₂ and AlN) to about 1 over (Nb₂O₅), so whether a level near an edge is in a real film's gap isn't settled.", "check_against_measurements": "In HSE06, eleven vertical levels in amorphous oxides were 0.9 eV from measured absorption, photoemission and detrapping energies (root mean square), which misses our bar of 0.6, though an absorption also has the attraction that these leave out. The error in a change was 1.2 eV, against 2.1 for predicting none. HSE06's thermodynamic levels in two silicate glasses failed against redox potentials in melts: under 80% of pairs were in order, and changes were worse than predicting none. A melt compensates each charge and these cells don't, and the errors follow the defect's charge, by about 1 eV for each unit.", "definitions": "A level is the Fermi level at which two relaxed charges are equal in energy, whatever barrier lies between them. A vertical level keeps the atoms of its first charge, and has no attraction between electron and hole. Each method's edges are its own highest filled and lowest empty levels of the same cell with nothing added. They can be tail states, and they and the film's own traps can lie on the miscoordinated atoms that a fast quench leaves. U is the level at which a charge gains an electron less that at which it loses one. It is given only at sites where every carrier is on or beside the defect, and the spin on the Sc changes in both steps with no bond between anions made or broken, so its mean needn't be the difference of the mean levels. A carrier counts as spread if under about half of it lies in a sphere of 15 atoms' volume. So small a cell can't hold a shallow, hydrogen-like state. A state with no unpaired electron is spin-restricted. Each method has its own state of each charge, which is the lowest that it found, except that one with a spread carrier has to be 0.7 eV lower to count, and one with a carrier trapped elsewhere 0.5 eV. Charges that weren't tried can be lower, as the film itself can trap further carriers. A bond is any contact within 0.45 Å of the covalent radii's sum that no third atom bridges at over 80°. Formation energies have the Fermi level at the method's own valence edge, and exchange atoms with hcp Sc and hcp Hf. They leave out what the glass itself gained, where undoing the defect shows a gain. If the Sc held all the change, its formal valence would be the charge plus 4. An atom's spin or share is that in its Voronoi cell.", "charges_tried": ["0", "−1"], "site": "4 of 6", "place_angstrom": [6.62, 8.73, 2.95], "bonds_of_the_Hf_that_was_there_in_r2scan": "O at 2.00, O at 2.05, O at 2.13, O at 2.14, O at 2.22, O at 2.28, O at 2.28 Å", "the_host_cells_atoms_by_number_of_bonds_in_r2scan": {"Hf": {"5": 4, "6": 9, "7": 5}, "O": {"2": 37, "3": 33, "4": 2}, "Si": {"4": 18}}, "structure_before_relaxing_made_from_the_r2scan_host": {"lattice_angstrom": [[11.671, 0.136, -0.065], [0.136, 11.793, 0.113], [-0.066, 0.114, 11.023]], "positions_angstrom": {"Hf1": [11.41, 11.2, 8.56], "Hf2": [4.65, 9.94, 5.41], "Hf3": [5.67, 0.86, 3.98], "Hf4": [9.27, 8.8, 1.05], "Hf5": [10.23, 3.2, 1.16], "Hf6": [3.83, 8.27, 1.97], "Hf7": [5.29, 6.45, 5.55], "Hf8": [5.61, 5.52, 9.22], "Hf9": [6.31, 8.98, 8.08], "Hf10": [10.28, 2.3, 8.36], "Hf11": [6.39, 11.01, 0.47], "Hf12": [8.24, 10.66, 5.15], "Hf13": [5.71, 2.35, 0.66], "Hf14": [7.97, 11.83, 8.65], "Hf15": [9.15, 7.39, 5.7], "Hf16": [7.79, 4.68, 6.71], "Hf17": [9.25, 2.15, 4.93], "O18": [7.54, 10.64, 6.95], "O19": [0.67, 1.09, 8.43], "O20": [11.48, 3.58, 7.49], "O21": [1.17, 6.86, 9.68], "O22": [1.81, 2.32, 6.34], "O23": [0.93, 4.69, 5.54], "O24": [10.71, 7.82, 8.32], "O25": [3.38, 10.98, 4.02], "O26": [9.76, 3.53, 10.1], "O27": [8.96, 8.13, 10.3], "O28": [9.8, 1.26, 1.34], "O29": [9.29, 5.88, 3.7], "O30": [0.27, 10.84, 6.74], "O31": [4.72, 10.29, 7.57], "O32": [9.98, 5.2, 1.3], "O33": [6.14, 0.87, 2.03], "O34": [3.28, 0.73, 7.89], "O35": [2.2, 9.01, 2.75], "O36": [5.1, 0.8, 10.74], "O37": [0.75, 9.47, 9.25], "O38": [7.55, 3.04, 0.27], "O39": [1.28, 7.79, 7.23], "O40": [2.63, 3.85, 2.88], "O41": [7.49, 4.55, 8.91], "O42": [5.82, 8.44, 6.19], "O43": [0.48, 3.04, 1.47], "O44": [7.77, 3.82, 4.8], "O45": [8.24, 8.19, 7.69], "O46": [6.71, 10.28, 9.63], "O47": [8.19, 11.91, 10.83], "O48": [2.85, 3.02, 0.34], "O49": [10.01, 11.86, 4.85], "O50": [3.21, 7.4, 0.32], "O51": [4.95, 3.49, 9.88], "O52": [6.02, 0.78, 8.04], "O53": [11.15, 2.63, 5.03], "O54": [9.58, 10.19, 8.83], "O55": [1.72, 5.28, 0.78], "O56": [2.62, 9.2, 5.48], "O57": [9.0, 2.96, 6.75], "O58": [11.02, 7.04, 5.2], "O59": [4.76, 8.36, 3.94], "O60": [8.16, 2.05, 8.95], "O61": [5.77, 5.23, 7.15], "O62": [3.35, 5.34, 9.81], "O63": [4.64, 2.51, 4.15], "O64": [10.49, 0.72, 9.95], "O65": [5.55, 7.44, 8.97], "O66": [5.17, 9.63, 1.46], "O67": [9.67, 0.57, 7.51], "O68": [6.45, 5.68, 0.0], "O69": [5.45, 6.95, 2.13], "O70": [7.2, 4.95, 2.42], "O71": [1.85, 6.92, 4.72], "O72": [10.32, 10.45, 0.78], "O73": [4.59, 5.15, 4.21], "O74": [0.56, 10.4, 4.23], "O75": [7.75, 9.99, 1.79], "O76": [9.26, 3.27, 3.03], "O77": [0.17, 5.55, 3.18], "O78": [9.28, 5.81, 6.89], "O79": [6.27, 10.54, 4.17], "O80": [7.31, 6.32, 5.37], "O81": [7.77, 7.42, 1.72], "O82": [2.49, 3.04, 8.75], "O83": [10.49, 7.73, 2.14], "O84": [10.0, 9.55, 5.61], "O85": [8.04, 8.71, 4.37], "O86": [7.51, 0.94, 4.7], "O87": [4.97, 3.69, 1.9], "O88": [4.8, 0.22, 5.76], "O89": [3.67, 6.99, 6.59], "Si90": [9.37, 8.56, 8.81], "Si91": [6.72, 6.18, 1.47], "Si92": [3.33, 3.66, 9.94], "Si93": [0.61, 7.98, 8.66], "Si94": [10.43, 6.18, 2.49], "Si95": [9.82, 11.92, 0.34], "Si96": [11.12, 10.73, 5.34], "Si97": [4.7, 0.16, 7.4], "Si98": [4.22, 3.85, 3.33], "Si99": [2.11, 9.98, 4.02], "Si100": [0.49, 3.26, 6.1], "Si101": [2.05, 1.76, 7.84], "Si102": [0.53, 5.99, 4.7], "Si103": [2.3, 6.34, 10.68], "Si104": [8.12, 3.38, 9.85], "Si105": [1.89, 3.8, 1.45], "Si106": [8.33, 4.56, 3.47], "Si107": [2.34, 7.66, 6.06], "Sc108": [6.62, 8.73, 2.95]}}, "gap_in_hse06_ev": 5.93, "gap_in_r2scan_ev": 4.77, "levels": [{"charges": "0/−1", "above_valence_edge_in_hse06_ev": 1.24, "below_conduction_edge_in_hse06_ev": 4.7, "above_valence_edge_in_r2scan_ev": 0.51, "notes_on_hse06": ["Here a carrier lies mainly on the film's atoms beyond the defect's first neighbours at charge 0, in a trap that the film has anyway or that the defect made."]}], "states_in_hse06": [{"charge": "0", "unpaired_electrons": 1, "carriers": "some trapped elsewhere in the film", "lowest_of_the_charges_tried_at_fermi_levels": "below 1.24 eV", "formation_energy_in_r2scan_ev": 2.08, "bonds_of_the_added_Sc": "O at 2.00, O at 2.08, O at 2.15, O at 2.21, O at 2.22, O at 2.31, O at 2.33 Å", "atoms_with_most_spin": [{"atom": "O36", "spin": 0.79, "from_the_added_atom_angstrom": 5.1, "bonds": "Hf at 2.10, Hf at 2.12 Å"}, {"atom": "O33", "spin": 0.19, "from_the_added_atom_angstrom": 4.1, "bonds": "Hf at 2.10, Hf at 2.11, Hf at 2.28 Å"}], "other_minima": [{"uncorrected_energy_over_this_in_hse06_ev": 0.36, "unpaired_electrons": 1}, {"uncorrected_energy_over_this_in_hse06_ev": 0.82, "unpaired_electrons": 1, "carriers": "on or beside the defect"}], "unpaired_electrons_tried_in_either_method": [1], "starts": {"HSE06": 3, "r²SCAN": 8}, "largest_force_ev_per_angstrom": 0.031, "relaxed_positions_of_atoms_that_moved_over_0.15_angstrom": {"Hf3": [5.54, 0.76, 3.95], "Hf11": [6.46, 10.88, 0.54], "Hf13": [5.6, 2.47, 0.64], "O33": [5.88, 0.79, 1.87], "O36": [4.96, 0.75, 10.82], "O52": [5.93, 0.72, 8.22], "O86": [7.45, 0.93, 4.54], "O89": [3.73, 7.13, 6.57]}}, {"charge": "−1", "unpaired_electrons": 0, "lowest_of_the_charges_tried_at_fermi_levels": "above 1.24 eV", "formation_energy_in_r2scan_ev": 2.59, "correction_included_in_hse06_ev": 0.32, "bonds_of_the_added_Sc": "O at 2.01, O at 2.04, O at 2.14, O at 2.19, O at 2.23, O at 2.31, O at 2.40 Å", "unpaired_electrons_tried_in_either_method": [0], "starts": {"HSE06": 1, "r²SCAN": 7}, "largest_force_ev_per_angstrom": 0.035}]}